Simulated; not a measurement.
{"formula": "CaLaFeWO6", "space_group": "P1", "property": "infrared spectrum", "method": {"name": "r²SCAN+U (U = 2.5 eV on Fe and 3 eV on W), from the harmonic vibrations at Γ and the Born charges, with those charges from Berry phases, and with the electronic permittivity in HSE06", "program": "dft", "known_error": "In our tests of r²SCAN on 200 measured infrared and Raman lines of 41 crystals, half of the frequencies were within 1.6% and nine in ten within 7%, soft ones worst, but no intensity was compared with a measurement; none of those tests was on a magnet."}, "notes": ["In our tests HSE06's electronic permittivity was 5% below the measured one in MnO, and 7 to 25% below PBEsol+U's in four oxides.", "By symmetry, the optical modes are 57A, seen in both Raman and infrared spectra.", "Only a few kinds of bond are examined in naming a mode's motion, so it may also stretch others.", "The lines are at their harmonic, transverse frequencies. Stability away from Γ wasn't calculated. Intensities are areas, averaged over directions and for a mole of the formula as it's written. A relative one has the largest as 100. Only the main shares of the kinetic energy are given.", "The values leave out spin–orbit coupling.", "The remaining notes are on the crystal's structure and ground state.", "The gap in r²SCAN+U may be too narrow, but a U on Mo or W can also open a gap in a crystal that is really a metal.", "The magnetic orders were compared without spin–orbit coupling, which is strong on W, and can change which is lowest.", "r²SCAN+U can choose the wrong magnetic order, or give one to a crystal that really has none."], "caution": "The crystal's structure or ground state is in some doubt; see the notes after the results.", "values": {"infrared_active_lines": 57, "strongest_line_cm-1": 585, "its_intensity_km_per_mol": 1098, "total_intensity_km_per_mol": 10044, "highest_polar_longitudinal_frequency_cm-1": 765, "lines": [{"frequency_cm-1": 69, "symmetry": "A", "relative_intensity": 0, "raman_active": true, "kinetic_energy": "La 40%, W 37%"}, {"frequency_cm-1": 85, "symmetry": "A", "relative_intensity": 0, "raman_active": true, "kinetic_energy": "La 61%, W 31%"}, {"frequency_cm-1": 106, "symmetry": "A", "relative_intensity": 0, "raman_active": true, "kinetic_energy": "La 77%"}, {"frequency_cm-1": 116, "symmetry": "A", "relative_intensity": 6, "raman_active": true, "kinetic_energy": "W 35%, La 24%, O 20%"}, {"frequency_cm-1": 128, "symmetry": "A", "relative_intensity": 3, "raman_active": true, "kinetic_energy": "La 38%, W 30%"}, {"frequency_cm-1": 132, "symmetry": "A", "relative_intensity": 7, "raman_active": true, "kinetic_energy": "La 40%, W 23%, O 20%"}, {"frequency_cm-1": 136, "symmetry": "A", "relative_intensity": 11, "raman_active": true, "kinetic_energy": "La 51%, W 25%, O 17%"}, {"frequency_cm-1": 139, "symmetry": "A", "relative_intensity": 3, "raman_active": true, "kinetic_energy": "W 43%, La 21%, O 20%"}, {"frequency_cm-1": 146, "symmetry": "A", "relative_intensity": 2, "raman_active": true, "kinetic_energy": "O 41%, Ca 29%"}, {"frequency_cm-1": 154, "symmetry": "A", "relative_intensity": 11, "raman_active": true, "kinetic_energy": "La 50%, W 17%"}, {"frequency_cm-1": 154, "symmetry": "A", "relative_intensity": 19, "raman_active": true, "kinetic_energy": "Ca 46%, O 26%, La 15%"}, {"frequency_cm-1": 160, "symmetry": "A", "relative_intensity": 5, "raman_active": true, "kinetic_energy": "Fe 41%, Ca 29%, O 15%"}, {"frequency_cm-1": 166, "symmetry": "A", "relative_intensity": 20, "raman_active": true, "kinetic_energy": "Ca 49%, O 30%"}, {"frequency_cm-1": 169, "symmetry": "A", "relative_intensity": 2, "raman_active": true, "kinetic_energy": "Ca 37%, O 32%, Fe 25%"}, {"frequency_cm-1": 192, "symmetry": "A", "relative_intensity": 10, "raman_active": true, "kinetic_energy": "Fe 64%, O 21%"}, {"frequency_cm-1": 201, "symmetry": "A", "relative_intensity": 2, "raman_active": true, "kinetic_energy": "O 45%, Ca 38%"}, {"frequency_cm-1": 202, "symmetry": "A", "relative_intensity": 2, "raman_active": true, "kinetic_energy": "O 70%, Ca 18%"}, {"frequency_cm-1": 209, "symmetry": "A", "relative_intensity": 23, "raman_active": true, "kinetic_energy": "Fe 61%, O 21%"}, {"frequency_cm-1": 214, "symmetry": "A", "relative_intensity": 9, "raman_active": true, "kinetic_energy": "Fe 58%, O 23%"}, {"frequency_cm-1": 221, "symmetry": "A", "relative_intensity": 1, "raman_active": true, "kinetic_energy": "O 42%, Ca 36%, Fe 16%"}, {"frequency_cm-1": 224, "symmetry": "A", "relative_intensity": 17, "raman_active": true, "kinetic_energy": "O 42%, Fe 29%, Ca 22%"}, {"frequency_cm-1": 230, "symmetry": "A", "relative_intensity": 31, "raman_active": true, "kinetic_energy": "O 55%, Ca 26%"}, {"frequency_cm-1": 233, "symmetry": "A", "relative_intensity": 21, "raman_active": true, "kinetic_energy": "Fe 37%, Ca 31%, O 30%"}, {"frequency_cm-1": 236, "symmetry": "A", "relative_intensity": 31, "raman_active": true, "kinetic_energy": "O 39%, Fe 35%, Ca 17%"}, {"frequency_cm-1": 243, "symmetry": "A", "relative_intensity": 13, "raman_active": true, "kinetic_energy": "O 62%, Ca 17%, Fe 15%"}, {"frequency_cm-1": 260, "symmetry": "A", "relative_intensity": 4, "raman_active": true, "kinetic_energy": "O 64%"}, {"frequency_cm-1": 264, "symmetry": "A", "relative_intensity": 36, "raman_active": true, "kinetic_energy": "O 64%, W 25%"}, {"frequency_cm-1": 273, "symmetry": "A", "relative_intensity": 10, "raman_active": true, "kinetic_energy": "O 50%, Fe 21%"}, {"frequency_cm-1": 280, "symmetry": "A", "relative_intensity": 10, "raman_active": true, "kinetic_energy": "O 81%"}, {"frequency_cm-1": 286, "symmetry": "A", "relative_intensity": 4, "raman_active": true, "kinetic_energy": "O 77%, Ca 17%"}, {"frequency_cm-1": 288, "symmetry": "A", "relative_intensity": 22, "raman_active": true, "kinetic_energy": "O 76%"}, {"frequency_cm-1": 296, "symmetry": "A", "relative_intensity": 61, "raman_active": true, "kinetic_energy": "O 75%, W 17%"}, {"frequency_cm-1": 309, "symmetry": "A", "relative_intensity": 25, "raman_active": true, "kinetic_energy": "O 66%"}, {"frequency_cm-1": 323, "symmetry": "A", "relative_intensity": 44, "raman_active": true, "kinetic_energy": "O 87%"}, {"frequency_cm-1": 336, "symmetry": "A", "relative_intensity": 21, "raman_active": true, "kinetic_energy": "O 91%"}, {"frequency_cm-1": 339, "symmetry": "A", "relative_intensity": 35, "raman_active": true, "kinetic_energy": "O 90%"}, {"frequency_cm-1": 351, "symmetry": "A", "relative_intensity": 8, "raman_active": true, "kinetic_energy": "O 86%"}, {"frequency_cm-1": 355, "symmetry": "A", "relative_intensity": 64, "raman_active": true, "kinetic_energy": "O 86%"}, {"frequency_cm-1": 370, "symmetry": "A", "relative_intensity": 18, "raman_active": true, "kinetic_energy": "O 84%"}, {"frequency_cm-1": 380, "symmetry": "A", "relative_intensity": 8, "raman_active": true, "kinetic_energy": "O 98%"}, {"frequency_cm-1": 390, "symmetry": "A", "relative_intensity": 0, "raman_active": true, "kinetic_energy": "O 99%"}, {"frequency_cm-1": 405, "symmetry": "A", "relative_intensity": 1, "raman_active": true, "kinetic_energy": "O 98%"}, {"frequency_cm-1": 422, "symmetry": "A", "relative_intensity": 0, "raman_active": true, "kinetic_energy": "O 94%"}, {"frequency_cm-1": 423, "symmetry": "A", "relative_intensity": 2, "raman_active": true, "kinetic_energy": "O 95%"}, {"frequency_cm-1": 457, "symmetry": "A", "relative_intensity": 5, "raman_active": true, "kinetic_energy": "O 96%"}, {"frequency_cm-1": 513, "symmetry": "A", "relative_intensity": 22, "raman_active": true, "kinetic_energy": "O 96%", "motion": "stretches W–O"}, {"frequency_cm-1": 522, "symmetry": "A", "relative_intensity": 62, "raman_active": true, "kinetic_energy": "O 96%", "motion": "stretches W–O and Fe–O"}, {"frequency_cm-1": 536, "symmetry": "A", "relative_intensity": 13, "raman_active": true, "kinetic_energy": "O 96%", "motion": "stretches W–O and Fe–O"}, {"frequency_cm-1": 547, "symmetry": "A", "relative_intensity": 23, "raman_active": true, "kinetic_energy": "O 99%", "motion": "stretches W–O and Fe–O"}, {"frequency_cm-1": 548, "symmetry": "A", "relative_intensity": 47, "raman_active": true, "kinetic_energy": "O 97%", "motion": "stretches W–O and Fe–O"}, {"frequency_cm-1": 565, "symmetry": "A", "relative_intensity": 0, "raman_active": true, "kinetic_energy": "O 99%", "motion": "stretches W–O"}, {"frequency_cm-1": 569, "symmetry": "A", "relative_intensity": 12, "raman_active": true, "kinetic_energy": "O 99%", "motion": "stretches W–O and Fe–O"}, {"frequency_cm-1": 585, "symmetry": "A", "relative_intensity": 100, "raman_active": true, "kinetic_energy": "O 95%", "motion": "stretches W–O"}, {"frequency_cm-1": 608, "symmetry": "A", "relative_intensity": 7, "raman_active": true, "kinetic_energy": "O 91%", "motion": "stretches W–O"}, {"frequency_cm-1": 675, "symmetry": "A", "relative_intensity": 1, "raman_active": true, "kinetic_energy": "O 99%", "motion": "stretches W–O and Fe–O"}, {"frequency_cm-1": 757, "symmetry": "A", "relative_intensity": 0, "raman_active": true, "kinetic_energy": "O 99%", "motion": "stretches W–O and Fe–O"}, {"frequency_cm-1": 764, "symmetry": "A", "relative_intensity": 0, "raman_active": true, "kinetic_energy": "O 100%", "motion": "stretches W–O and Fe–O"}]}, "structure": {"cell": {"a": 5.549, "b": 5.737, "c": 7.852, "alpha": 90.44, "beta": 90.44, "gamma": 91.84}, "sites": [["Ca", "1a", 0, 0, 0], ["Ca", "1a", 0.49, 0.3884, 0.4944], ["La", "1a", 0.4642, 0.4913, 0], ["La", "1a", 0.9483, 0.8971, 0.5006], ["Fe", "1a", 0.4726, 0.9445, 0.2471], ["Fe", "1a", 0.9724, 0.4453, 0.7486], ["W", "1a", 0.4714, 0.9479, 0.7497], ["W", "1a", 0.9774, 0.4418, 0.2506], ["O", "1a", 0.075, 0.4695, 0.4825], ["O", "1a", 0.1733, 0.7361, 0.1956], ["O", "1a", 0.1773, 0.746, 0.7977], ["O", "1a", 0.2634, 0.2462, 0.2027], ["O", "1a", 0.2739, 0.2251, 0.8046], ["O", "1a", 0.3798, 0.976, 0.5147], ["O", "1a", 0.5777, 0.9226, 0.9803], ["O", "1a", 0.6605, 0.6621, 0.6915], ["O", "1a", 0.6871, 0.6338, 0.2955], ["O", "1a", 0.7604, 0.1574, 0.6978], ["O", "1a", 0.7728, 0.1528, 0.2983], ["O", "1a", 0.8877, 0.4112, 0.0148]], "relaxed_in": "r²SCAN+U (U = 2.5 eV on Fe and 3 eV on W)", "starting_structure": "a calculated one from the Materials Project"}, "ground_state": {"method": "r²SCAN+U", "program": "dft", "energy_above_hull_meV_per_atom": 51, "magnetic_order": "ferrimagnetic"}, "notes_on_the_results": {"notes": ["The Born charges, as means over directions and each element's atoms, are 2.49 for Ca, 4.33 for La, 2.56 for Fe, 6.02 for W and −2.57 for O. A line's dipole needn't follow from the mean Born charges, since their principal values run from 2.10 to 3.23 for Fe and from −4.17 to −1.56 for O.", "The remaining notes are on the crystal's structure and ground state.", "The lowest calculated mixture of competing phases rests on the fitted energy of Fe, with which that metal's compounds are usually off by 0.1 eV for each of its atoms, and seldom by over 0.3. Alloys and other metal-rich compounds of Fe are left out in r²SCAN+U, and one of them might lower the mixture.", "Its opposed Fe and W moments are equal, as in an antiferromagnet, and it counts as ferrimagnetic only because no symmetry relates their sites."]}, "run_times": {"this_property": ["r²SCAN+U finite-difference Γ-point phonons with their ground state (20 atoms, 96 k-points, spin-polarised): 47 min on 16 vCPUs (AMD EPYC).", "r²SCAN+U single point with Berry-phase polarisation, 121 runs (20 atoms, 245 k-points, spin-polarised): 49 s to 3.6 min each on 16 vCPUs, summing to 3.2 h.", "HSE06 single point (20 atoms, 36 k-points, spin-polarised): 22 min on 16 vCPUs (Intel Xeon).", "HSE06 DFPT permittivity and Born charges with their ground state (20 atoms, 36 k-points, further k-points of its own for the field's response, spin-polarised): 8.5 min on 32 vCPUs (AMD EPYC).", "Together these used 74 vCPU-hours."]}}